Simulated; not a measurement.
{"formula": "Ta5MoMn4", "space_group": "P4/mmm", "property": "orbital make-up of the electronic states", "method": {"name": "r²SCAN, with Löwdin's projections of the states", "program": "our DFT code", "known_error": "In our tests on 61 crystals, our DFT code and VASP agreed within 0.05 eV on a centre and 1 point on a share nine times in ten, but another choice of orbitals often changes a share by 10 to 60% of itself, and typically moves a centre by 0.1 eV, or by 0.3 for an early metal's d and 0.7 for a metal's p."}, "notes": ["Our DFT code projects the states on free atoms' orbitals, made orthogonal by Löwdin's method, and our own script averages over energy, so counts and shares are approximate.", "A shell's centre is the mean energy of the middle 80% of its filled states, over all its element's atoms, and its marks are the means around their 10% and 90% points. Its count includes its share of the bonds, so a formally empty shell has one too.", "Energies are from the Fermi level, and states are counted down to −12 eV, or −17 for Ta 5d and Mo 4d. A shell may have gaps between its marks, so its centre is a mean and needn't be a level. Weight in a distant band can pull a mark far out, and the centre too.", "Densities of states are of both spins, and are converged to about 5%, except beside narrow peaks and in dips. Those at the Fermi level are averaged over about 0.1 eV, so beside a steep edge they take in its tail.", "The rest of the states lies in shells that aren't named, such as most elements' outer s, or in no orbital, as between the atoms. Most metals' empty p shells aren't projected on, so their neighbours' counts and shares take in part of that weight.", "These states are calculated without spin–orbit coupling, which would split Ta 5d."], "structure": {"cell": {"a": 3.079, "c": 15.462}, "sites": [["Ta", "1a", 0, 0, 0], ["Ta", "2g", 0, 0, 0.1961], ["Ta", "2g", 0, 0, 0.3928], ["Mo", "1d", 0.5, 0.5, 0.5], ["Mn", "2h", 0.5, 0.5, 0.0978], ["Mn", "2h", 0.5, 0.5, 0.2933]], "relaxed_in": "r²SCAN", "starting_structure": "a calculated one from the Alexandria database"}, "values": {"filled_shells": {"Ta 5d": {"electrons_per_atom": 4.0, "centre_eV": -2.62, "lower_mark_eV": -4.4, "upper_mark_eV": -1.0}, "Mo 4d": {"electrons_per_atom": 5.4, "centre_eV": -2.23, "lower_mark_eV": -4.3, "upper_mark_eV": -0.5}, "Mn 3d": {"electrons_per_atom": 6.0, "centre_eV": -1.78, "lower_mark_eV": -3.6, "upper_mark_eV": -0.7}}, "states_at_the_fermi_level_per_eV_per_atom": 0.52, "mean_states_per_eV_per_atom_in_ranges_from_the_fermi_level": {"−1.5 to 0 eV": 1.24, "−0.3 to 0 eV": 0.57, "0 to 0.3 eV": 0.31, "0 to 1.5 eV": 0.78}, "shares_at_the_fermi_level_percent": {"Mn 3d": 38, "Mo 4d": 28, "Ta 5d": 21, "the rest": 13}, "states_at_the_fermi_level_per_eV_per_atom_of_its_element": {"Ta 5d": 0.22, "Mo 4d": 1.46, "Mn 3d": 0.49}}, "ground_state": {"method": "r²SCAN", "program": "our DFT code", "energy_above_hull_meV_per_atom": 37, "magnetic_order": "none"}, "notes_on_the_results": {"notes": ["Within 1.5 eV of the Fermi level the density of states, per eV and atom and averaged over about 0.1 eV, is highest (2.19) at −1.20 eV. It stays above half of that from −2.53 to −0.78 eV, which reaches beyond those 1.5 eV. Within 1.5 eV of the Fermi level it is lowest (0.24) at +0.45 eV."]}, "run_times": {"this_property": ["Our DFT code, r²SCAN single point with density of states (10 atoms, 432 k-points, 2,205-point k-mesh for the density of states): 19 s on 16 vCPUs (AMD EPYC)."]}}